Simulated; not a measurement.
{"formula": "K2NaYF6", "space_group": "Fm-3m", "property": "electronic permittivity and Born charges", "method": {"name": "HSE06 perturbation theory, with the ions held, on the structure from r²SCAN", "program": "dft", "known_error": "In our tests of HSE06 on 19 crystals without moments, the electronic permittivity was typically 2% from the measured one, and at worst 35% too low."}, "notes": ["The indices and the reflectance, at normal incidence, hold well below the gap and above the vibrations, and the polarisability is by Clausius and Mossotti's relation.", "Tensors have x along a and y in the plane of a and b, and a Born tensor is that of the atom at its site's listed position, with a row for each direction of the field.", "The remaining notes are on the crystal's structure and ground state.", "The gap of a halide in r²SCAN is typically 25 to 35% too narrow, by our tests."], "caution": "Some of these results are doubtful; see the notes after them.", "structure": {"cell": {"a": 8.727}, "sites": [["K", "8c", 0.25, 0.25, 0.25], ["Na", "4a", 0, 0, 0], ["Y", "4b", 0.5, 0.5, 0.5], ["F", "24e", 0.2536, 0, 0]], "relaxed_in": "r²SCAN", "starting_structure": "a calculated one from the Materials Project"}, "values": {"electronic_permittivity": 1.92, "refractive_index": 1.38, "principal_refractive_indices": [1.385, 1.385, 1.385], "birefringence": 0.0, "reflectance_below_the_gap": 0.026, "electronic_polarisability_Å3_per_formula_unit": 9.29, "electronic_permittivity_tensor": [[1.92, 0, 0], [0, 1.92, 0], [0, 0, 1.92]], "born_charges_e": [{"site": "K", "mean": 1.17}, {"site": "Na", "mean": 1.1}, {"site": "Y", "mean": 3.28}, {"site": "F", "mean": -1.12, "tensor": [[-1.55, 0, 0], [0, -0.9, 0], [0, 0, -0.9]]}]}, "ground_state": {"method": "r²SCAN", "program": "dft", "energy_above_hull_meV_per_atom": 50, "magnetic_order": "none"}, "notes_on_the_results": {"notes": ["The structure's stability wasn't tested in HSE06. In r²SCAN a vibration at Γ is imaginary, at 94i cm⁻¹."]}, "run_times": {"this_property": ["HSE06 single point (10 atoms, 16 k-points): 6 s on 16 vCPUs (AMD EPYC).", "HSE06 DFPT permittivity and Born charges with their ground state (10 atoms, 16 k-points, further k-points of its own for the field's response): 19 s on 16 vCPUs (AMD EPYC).", "Together these used 6.7 vCPU-minutes."]}}